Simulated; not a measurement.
{"formula": "CaAuZn", "space_group": "Imm2", "property": "electric field gradients and quadrupole couplings", "method": {"name": "r²SCAN", "program": "dft", "known_error": "These runs use's own PAW data, which differ from the ground state's."}, "notes": ["The gradients are for atoms at rest. Vzz is the tensor's principal value of largest size. A coupling is the size of eQVzz/h, for the isotope's tabulated quadrupole moment Q (Stone, IAEA, INDC(NDS)-0833, 2021). A site's number counts its element's sites in the structure's order.", "Spin–orbit coupling is left out, which can move the gradients at and beside Au. In our tests it moved some heavy elements' by next to nothing, and Bi's in Bi₂Se₃ by over half."], "caution": "Some of these results are doubtful; see the notes after them.", "values": {"sites": {"Ca1": {"Vzz_1e21_V_per_m2": 1.38, "asymmetry": 0.29, "isotope": "43Ca", "quadrupole_coupling_size_MHz": 1.36, "highest_NQR_line_MHz": 0.288}, "Ca2": {"Vzz_1e21_V_per_m2": -1.01, "asymmetry": 0.78, "isotope": "43Ca", "quadrupole_coupling_size_MHz": 1.0, "highest_NQR_line_MHz": 0.2}, "Au": {"Vzz_1e21_V_per_m2": 15.4, "asymmetry": 0.1, "Vzz_axis": "at 85° to its shortest bond (to Zn)", "isotope": "197Au", "quadrupole_coupling_size_MHz": 204, "highest_NQR_line_MHz": 102}, "Zn": {"Vzz_1e21_V_per_m2": 3.33, "asymmetry": 0.19, "isotope": "67Zn", "quadrupole_coupling_size_MHz": 9.82, "highest_NQR_line_MHz": 2.92}}}, "structure": {"cell": {"a": 4.447, "b": 7.481, "c": 7.732}, "sites": [["Ca", "2a", 0, 0, 0], ["Ca", "2b", 0, 0.5, 0.0868], ["Au", "4d", 0, 0.2169, 0.3848], ["Zn", "4d", 0, 0.3131, 0.7123]], "relaxed_in": "r²SCAN", "starting_structure": "a calculated one from the Open Quantum Materials Database"}, "ground_state": {"method": "r²SCAN", "program": "dft", "energy_above_hull_meV_per_atom": 21, "magnetic_order": "none"}, "notes_on_the_results": {"notes": ["Among the atoms of Au, Vzz lies along 2 different directions.", "By Löwdin's projections in the DFT code, Au's d orbitals hold 9.74 electrons, and dxy + dx²−y² − (dxz + dyz)/2 − dz² is −0.01, with z along the axis of Vzz. These counts move charge from anions to cations, so they compare only between sites with like neighbours, and to about 0.03 electron. A positive imbalance makes Vzz more positive, but uneven p orbitals, which aren't counted, often outweigh it.", "The gradient at Au is less sure than the known error says. Those of linear gold(I) were 11 to 38% too small, and those of square-planar gold(III) up to 1.9 mm/s off, most of all where the measured one is near zero.", "At Ca1, Ca2 and Zn, a coarser mesh of k-points may change the gradient by up to a quarter, or by 0.04 × 10²¹ V/m² where it is small.", "The remaining notes are on the crystal's structure and ground state.", "The crystal lies 21 meV per atom above another structure of this formula, one built by analogy with a form of CaAuCd, in space group Pnma."]}, "run_times": {"this_property": ["r²SCAN single point with electric field gradients (6 atoms, 3,072 k-points): 3.0 min on 4 vCPUs (Intel Xeon).", "r²SCAN single point with electric field gradients on a coarser k-mesh as a check (6 atoms, 1,440 k-points): 62 s on 4 vCPUs (Intel Xeon).", "r²SCAN single point (6 atoms, 768 k-points): 27 s on 4 vCPUs (AMD EPYC).", "Together these used 18 vCPU-minutes."]}}